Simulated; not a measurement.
{"formula": "C17H11N3", "space_group": "P-1", "property": "orbital make-up of the electronic states", "method": {"name": "r²SCAN+rVV10, with Löwdin's projections of the states", "program": "our DFT code", "known_error": "In our tests on 61 crystals, our DFT code and VASP agreed within 0.05 eV on a centre and 1 point on a share nine times in ten, but another choice of orbitals often changes a share by 10 to 60% of itself, and typically moves a centre by 0.1 eV, or by 0.3 for an early metal's d and 0.7 for a metal's p."}, "notes": ["Our DFT code projects the states on free atoms' orbitals, made orthogonal by Löwdin's method, and our own script averages over energy, so counts and shares are approximate.", "A shell's centre is the mean energy of the middle 80% of its filled states, over all its element's atoms, and its marks are the means around their 10% and 90% points. Its count includes its share of the bonds, so a formally empty shell has one too.", "What a shell has below the lowest energy that is counted, as in the 2s bands of N, O and F, is left out, so its count can be short.", "Energies are from the valence-band top, and states are counted down to −12 eV. A shell may have gaps between its marks, so its centre is a mean and needn't be a level. Weight in a distant band can pull a mark far out, and the centre too.", "The shares of the highest filled and the lowest empty state are means over any states that are degenerate with them. Those within 0.3 eV can differ, since a flatter band nearby can outweigh that state.", "The rest of the states lies in shells that aren't named, such as most elements' outer s, or in no orbital, as between the atoms.", "The remaining notes are on the crystal's structure and ground state.", "In a crystal of molecules, the gap in r²SCAN+rVV10 was typically 35 to 45% narrower than by G₀W₀ in our tests."], "structure": {"cell": {"a": 6.953, "b": 8.527, "c": 11.659, "alpha": 78.81, "beta": 75.42, "gamma": 64.58}, "sites": [["C", "2i", 0.0139, 0.2758, 0.253], ["C", "2i", 0.0026, 0.3007, 0.4573], ["C", "2i", 0.1103, 0.292, 0.3394], ["C", "2i", 0.1381, 0.8799, 0.21], ["C", "2i", 0.1732, 0.1538, 0.0711], ["C", "2i", 0.1804, 0.7057, 0.2059], ["C", "2i", 0.1863, 0.9728, 0.1033], ["C", "2i", 0.2032, 0.7019, 0.5104], ["C", "2i", 0.1929, 0.727, 0.7149], ["C", "2i", 0.2557, 0.1676, 0.9415], ["C", "2i", 0.2665, 0.6321, 0.0982], ["C", "2i", 0.2702, 0.3077, 0.8628], ["C", "2i", 0.276, 0.8848, 0.9993], ["C", "2i", 0.2996, 0.7158, 0.597], ["C", "2i", 0.3166, 0.0073, 0.8982], ["C", "2i", 0.3464, 0.278, 0.7432], ["C", "2i", 0.408, 0.1123, 0.7096], ["H", "2i", 0.0794, 0.3111, 0.5243], ["H", "2i", 0.0689, 0.9393, 0.293], ["H", "2i", 0.1436, 0.6261, 0.2856], ["H", "2i", 0.2218, 0.4342, 0.8929], ["H", "2i", 0.2713, 0.2923, 0.3125], ["H", "2i", 0.2882, 0.6924, 0.4188], ["H", "2i", 0.2683, 0.7364, 0.7827], ["H", "2i", 0.2963, 0.4971, 0.0948], ["H", "2i", 0.3584, 0.3827, 0.6762], ["H", "2i", 0.4604, 0.7169, 0.5729], ["H", "2i", 0.4728, 0.0874, 0.6167], ["N", "2i", 0.1145, 0.28, 0.1333], ["N", "2i", 0.3157, 0.7196, 0.9942], ["N", "2i", 0.3947, 0.9756, 0.7851]], "relaxed_in": "r²SCAN+rVV10", "starting_structure": "a measured one from the Crystallography Open Database"}, "values": {"filled_shells": {"C 2p": {"electrons_per_atom": 2.7, "centre_eV": -4.93, "lower_mark_eV": -9.4, "upper_mark_eV": -1.1}, "H 1s": {"electrons_per_atom": 0.7, "centre_eV": -5.87, "lower_mark_eV": -9.8, "upper_mark_eV": -3.3}, "N 2p": {"electrons_per_atom": 3.5, "centre_eV": -3.55, "lower_mark_eV": -9.0, "upper_mark_eV": -0.7}}, "shares_within_0.3_eV_of_the_valence_band_top_percent": {"C 2p": 61, "N 2p": 31, "H 1s": 1, "the rest": 7}, "shares_within_0.3_eV_of_the_conduction_band_bottom_percent": {"C 2p": 72, "N 2p": 24, "the rest": 3}, "shares_of_the_highest_filled_state_percent": {"C 2p": 59, "N 2p": 33, "H 1s": 1, "the rest": 8}, "shares_of_the_lowest_empty_state_percent": {"C 2p": 71, "N 2p": 25, "H 1s": 1, "the rest": 4}}, "ground_state": {"method": "r²SCAN+rVV10", "program": "our DFT code", "energy_above_hull_meV_per_atom": 233, "magnetic_order": "none"}, "notes_on_the_results": {"notes": ["The remaining notes are on the crystal's structure and ground state.", "Its volume ends 7% smaller than in the measured structure from which it began. The calculation leaves out thermal and zero-point expansion."]}, "run_times": {"this_property": ["Our DFT code, r²SCAN+rVV10 single point with density of states (62 atoms, 48 k-points, 360-point k-mesh for the density of states): 3.6 min on 16 vCPUs (Intel Xeon)."]}}